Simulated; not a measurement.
{"formula": "HfPtGa5", "space_group": "P4/mmm", "property": "plasma frequency and Fermi velocity", "method": {"name": "r²SCAN", "program": "The DFT code and BoltzTraP2 26.3.1", "known_error": "In our tests on 28 metals, its plasma frequencies missed the measured ones by 13% in the median and were mostly too high, most of all in the magnets Fe and FeSn, at 1.7 and 2.6 times the measured."}, "notes": ["BoltzTraP2 interpolated the bands from 2696 irreducible k-points. The sums over the Fermi surface are at 300 K, without spin–orbit coupling. The plasma frequency is Drude's, unscreened. All electrons are taken to have one mean free path λ, which isn't calculated. Correlations that make electrons heavier are left out."], "structure": {"cell": {"a": 4.271, "c": 6.593}, "sites": [["Hf", "1a", 0, 0, 0], ["Pt", "1b", 0, 0, 0.5], ["Ga", "1c", 0.5, 0.5, 0], ["Ga", "4i", 0, 0.5, 0.2861]], "relaxed_in": "r²SCAN", "starting_structure": "a calculated one from the Alexandria database"}, "values": {"plasma_frequency_eV": 5.67, "rms_fermi_velocity_1e5_m_per_s": 7.76, "resistivity_times_mean_free_path_1e-16_ohm_m2": 12.6, "lowest_plasma_frequency_eV": 4.29, "highest_plasma_frequency_eV": 6.24, "resistivity_times_mean_free_path_along_best_axis_1e-16_ohm_m2": 10.7, "resistivity_times_mean_free_path_along_worst_axis_1e-16_ohm_m2": 20.1}, "ground_state": {"method": "r²SCAN", "program": "dft", "energy_above_hull_meV_per_atom": 79, "magnetic_order": "none"}, "notes_on_the_results": {"notes": ["The plasma frequency is 6.24 eV in the ab plane and 4.29 along c, with a root mean square of 5.67. On their own k-mesh, these sums have 0.35 states per eV and atom at the Fermi level.", "The resistivity times λ is 10.7 × 10⁻¹⁶ Ω m² in the ab plane and 20.1 along c, with a harmonic mean of 12.6."]}, "run_times": {"this_property": ["r²SCAN single point with band energies, 2 runs (7 atoms, 384 k-points): 19 s (bands at 75 k-points) and 22 s (bands at 168 k-points) on 4 vCPUs (Intel Xeon).", "r²SCAN single point with band energies, 8 runs (7 atoms, 384 k-points): from 8 s (bands at 396 k-points) to 20 s (bands at 1,348 k-points) on 16 vCPUs (AMD EPYC), summing to 94 s.", "BoltzTraP2, band interpolation and Boltzmann transport, 5 runs (7 atoms): from 9 s (5 bands, 75 irreducible k-points) to 62 s (5 bands, 2,696 irreducible k-points) on 4 vCPUs (Intel Xeon), summing to 1.9 min.", "Together these used 35 vCPU-minutes."]}}